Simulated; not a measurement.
{"formula": "Au", "space_group": "Fm-3m", "property": "sound speeds, the Debye temperature, and rough estimates of the thermal conductivity", "method": {"name": "Christoffel's equation for sound, starting from the crystal as relaxed in PBE", "program": "dft", "run_in": "PBE", "by_quantity": ["Debye temperature, longitudinal speed of sound, transverse speed of sound: PBE, from the elastic constants"], "in_general": "The elastic constants, from strained cells in the ground state's own method, give the speeds and the Debye temperature. Cahill's model gives the conductivity of a glass, and Slack's formula a rough one for the crystal, with no scattering calculated and the anharmonicity guessed from Poisson's ratio. In our test on 51 measured crystals, with r²SCAN's elastic constants, Slack's was typically off by a factor of 2.6, either way. The ground state's own program gives the stresses. Our own scripts fit the elastic constants to them, and apply the published formulas."}, "values": {"longitudinal_sound_speed_of_a_polycrystal_in_km/s": 3.01, "shear_sound_speed_of_a_polycrystal_in_km/s": 1.01, "Debye_mean_of_the_sound_speeds_in_km/s": 1.14, "highest_sound_speed_in_any_direction_in_km/s": 3.11, "lowest_sound_speed_in_any_direction_in_km/s": 0.77, "acoustic_impedance_of_a_polycrystal_in_MRayl": 54.8, "Debye_temperature_from_the_elastic_constants_in_K": 130, "least_lattice_thermal_conductivity_at_300_K_by_Cahill's_model_in_W/(m_K)": 0.39, "lattice_thermal_conductivity_at_300_K_by_Slack's_formula_in_W/(m_K)": null}, "structure": {"cell": {"a": 4.157}, "sites": [["Au", "4a", 0, 0, 0]], "relaxed_in": "PBE", "starting_structure": "a measured one from the Crystallography Open Database"}, "notes_on_the_results": {"notes": ["Sound, from the elastic constants by the DFT code's PBE: in a polycrystal 3.01 km/s lengthwise and 1.01 in shear, from a bulk modulus of 140 GPa, a shear modulus of 18.5 GPa and a density of 18.21 g/cm³. Its acoustic impedance is 54.8 MRayl.", "The three waves' speeds in km/s are 2.92, 1.20 and 1.20 along a. Over all directions they range from 0.77 to 3.11.", "Debye temperature: 130 K, from a mean speed of 1.14 km/s, which is over the single crystal's directions and weights the slowest waves most.", "Cahill's model gives 0.39 W/(m K) at 300 K for the conductivity that its lattice would have as a glass, which is roughly the least that it could have.", "In PBE it is a metal, whose electrons carry and scatter heat, so Slack's estimate is left out."]}, "run_times": {"this_calculation": ["PBE relaxation in a fixed cell for the elastic constants, 2 runs (1 atom, 28×28×28 k-mesh, 1 step): 9 to 15 s each on 4 vCPUs."]}}